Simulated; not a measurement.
{"formula": "Ba4Te3S", "space_group": "P2/c", "property": "spin–orbit splittings at the band edges", "method": {"name": "r²SCAN with spin–orbit coupling", "program": "dft", "known_error": "In our tests on 11 semiconductors with no atom heavier than tellurium, r²SCAN's split-off energies were typically 5% under the measured ones (in Carrier and Wei, arXiv:cond-mat/0403409), while its gaps are usually too narrow, and its spin splittings have had only one test against measurement (Sakano et al., arXiv:1205.3005)."}, "notes": ["The bands, and so the gap, were made self-consistent with spin–orbit coupling, with no atom moved.", "The crystal has an inversion, which with time reversal keeps every level twofold, so no band's spins are split.", "The remaining notes are on the crystal's structure and ground state.", "The gap in r²SCAN+rVV10 is typically 20 to 30% too narrow, by our tests.", "With spin–orbit coupling a gap in r²SCAN+rVV10 is usually too narrow, so it needn't be nearer the real one than the gap without."], "values": {"r²SCAN_gap_without_the_coupling_eV": 1.95, "r²SCAN_gap_with_the_coupling_eV": 1.73, "valence_top_at": "Γ", "conduction_bottom_at": "Γ", "valence_spin_splitting_meV": 0, "valence_spin_splitting_coefficient_α_eV_Å": 0, "conduction_spin_splitting_meV": 0, "conduction_spin_splitting_coefficient_α_eV_Å": 0}, "structure": {"cell": {"a": 8.417, "b": 9.72, "c": 8.393, "beta": 109.52}, "sites": [["Ba", "4g", 0.2559, 0.1351, 0.0108], ["Ba", "4g", 0.2681, 0.3842, 0.4962], ["Te", "2e", 0, 0.1259, 0.25], ["Te", "2e", 0, 0.6237, 0.25], ["Te", "2f", 0.5, 0.8735, 0.25], ["S", "2f", 0.5, 0.3789, 0.25]], "relaxed_in": "r²SCAN+rVV10", "starting_structure": "a calculated one from the Alexandria database"}, "ground_state": {"method": "r²SCAN+rVV10", "program": "dft", "energy_above_hull_meV_per_atom": 31, "magnetic_order": "none"}, "notes_on_the_results": {"notes": ["Without the coupling, the valence edge at Γ has three levels within 66 meV. With it, the second pair of levels there lies 49 meV lower than the first, and the third 369 meV lower. The closest fit to one threefold level has a split-off energy of 341 meV. That doesn't count as a value, since without the coupling another level lies 340 meV lower, and the coupling here may be strong enough to mingle the two.", "Without the coupling, the conduction edge isn't a threefold level that lies clear of the other bands, so it gets no split-off energy."]}, "run_times": {"this_property": ["r²SCAN single point (16 atoms, 16 k-points): 22 s on 4 vCPUs (AMD EPYC).", "r²SCAN single point (16 atoms, 60 k-points): 11 s on 16 vCPUs (AMD EPYC).", "r²SCAN single point with band energies, 2 runs (16 atoms, 16 k-points): 11 s (bands at 25 k-points) and 20 s (bands at 68 k-points) on 16 vCPUs (AMD EPYC).", "r²SCAN+SOC single point with band energies (16 atoms, 16 k-points, with a search for the band edges over many further k-points): 41 s on 16 vCPUs (AMD EPYC).", "Together these used 24 vCPU-minutes."]}}